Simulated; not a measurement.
{"formula": "CuMg2GaSe4", "space_group": "I-42m", "property": "point defect", "of": {"defect": "Al on Mg's site"}, "method": {"name": "r²SCAN supercell at one k-point, searched from several starting structures in PBEsol, corrected for its size, and set against HSE06's band edges", "program": "VASP 6.6.1, with our DFT code for the band edges and the permittivity, and pydefect 0.10.1 for the correction"}, "notes": ["Charges from +1 to −1 were calculated, in a supercell of 48 atoms whose images lie 10.8 Å apart. There, at one mean-value k-point, away from Γ, VASP relaxed ten defect structures with PBEsol, and then, with r²SCAN, the best at each charge that the defect held. A relaxation stops, often at its first step in the second functional, once it is predicted to gain under 4 meV more in the first or 8 meV in the second, and that gain is counted. One that runs out of steps may have up to 50 meV left. The size correction (after Kumagai and Oba) uses a static permittivity of 8.4 to 8.6 by axis.", "Only the nearest neighbours are listed, so longer bonds may be left out.", "The remaining notes are on the crystal's structure and ground state.", "r²SCAN puts Cu's and Ag's filled d levels too high, so such a compound's gap is typically 0.6 to 1.1 eV too narrow, and can close."], "caution": "Some of these results are doubtful; see the notes after them.", "values": {"host_band_gap_eV": 2.21, "stable_charges": [1, 0], "further_charges_may_be_stable": true, "transition_levels": [{"charges": "+1/0", "above_valence_band_eV": null, "below_conduction_band_eV": null}], "formation_energy_with_fermi_level_at_valence_band_top_eV": {"+1": -1.01, "0": null, "-1": 3.83}, "formation_energy_with_fermi_level_in_mid_gap_eV": 0.09, "growth_for_these_energies": {"favours_the_defect": "most", "chemical_potentials_from_elements_at_0_K_eV": {"Al": -1.25, "Mg": -2.03}, "in_equilibrium_with": ["the phases into which the crystal would decompose, in its place", "elemental Cu", "solid MgSe from the Materials Project", "solid CuGaSe₂ from the Materials Project", "solid GaSe from the Materials Project", "solid MgAl₂Se₄ (structure by analogy)"]}, "unpaired_electrons": {"+1": 0, "0": 1}}, "structure": {"cell": {"a": 5.779, "c": 11.509}, "sites": [["Cu", "2a", 0, 0, 0], ["Mg", "4d", 0, 0.5, 0.25], ["Ga", "2b", 0, 0, 0.5], ["Se", "8i", 0.2481, 0.2481, 0.3837]], "relaxed_in": "r²SCAN", "starting_structure": "a calculated one, made by putting other elements into a structure from the Materials Project or the Crystallography Open Database and relaxing it with the learned potential PET-OMat"}, "ground_state": {"method": "r²SCAN", "program": "our DFT code", "energy_above_hull_meV_per_atom": 30, "magnetic_order": "none"}, "notes_on_the_results": {"notes": ["Aligned by the mean electrostatic potential, HSE06's valence-band top lies 0.66 eV below r²SCAN's, and its conduction-band bottom 0.13 eV above r²SCAN's, whose gap is 1.43 eV with the supercell's settings. Unless it is said below, a deep level stays put while those edges move, so its depth changes by that edge's shift.", "It isn't known whether the defect can turn negative.", "At a charge of +1, it has 4 Se at 2.43 Å, where Mg had 4 Se at 2.56 Å. At a charge of 0 the defect has the localised electron. 33% of its orbital is on one Ga, with 42% in all on four Se nearby. The Ga's 4 bonds to Se, of 2.42 to 2.51 Å, lengthen by between 0.13 and 0.19 Å.", "At a charge of −1 it or the atoms near it can rearrange, but the best such structure that was found misses being stable by 0.52 eV where it comes nearest: it has 4 Se at 2.35 to 2.45 Å, where Mg had 4 Se at 2.56 Å, and one Ga atom has moved 0.8 Å towards the defect's site.", "These energies put the crystal 30 meV per atom above its competing phases of other formulas, so it is taken as level with them, which narrows the chemical potentials' range or fixes them.", "These further numbers aren't settled. The distortion that traps the electron costs 0.46 eV, so that its light would peak at 1.66 eV.", "At a charge of 0 the electron is loosely trapped. In our tests such ones came out up to 1.1 eV deeper than in HSE06, so that charge's energy and levels aren't settled.", "These numbers aren't settled, and are only for information. With the Fermi level at the valence-band top, the formation energy came out at 1.10 eV at a charge of 0. A localised carrier's energy is from an orbital of the distorted cell without it, and moves with its band edge from r²SCAN to HSE06. Counted from the valence-band top, the runs put the level (+1/0) at 2.12 eV.", "With the Fermi level less than 1.01 eV above the valence-band top its energy is below zero, so it would form until it had pushed the Fermi level back."], "on_the_method": {"known_error": "Twenty donors' levels were 0.15 eV from measured ones on average, but the seven deeper than 0.1 eV were 0.4 off and the worst 1.4; formation energies were 0.5 eV off for Schottky and Frenkel pairs, nearly all in halides, and a like calculation of neutral oxygen vacancies was 0.8 eV off."}}, "run_times": {"this_property": ["Our DFT code, r²SCAN single point (8 atoms, 75 k-points): 12 s on 4 vCPUs (Intel Xeon Platinum 8488C).", "Our DFT code, HSE06 single point with band energies (8 atoms, 75 k-points, bands at 2 k-points): 62 s on 16 vCPUs (AMD EPYC).", "Our DFT code, r²SCAN single point with band energies (8 atoms, 5×5×5 k-mesh, bands at 4 k-points): 7 s on 4 vCPUs (Intel Xeon 6975P-C).", "Our DFT code, r²SCAN DFPT Γ-point phonons, permittivity and Born charges with their ground state (8 atoms, 147 k-points, further k-points of its own for the field's response): 2.2 min on 4 vCPUs (Intel Xeon 6975P-C).", "pydefect, finite-size charge corrections, 14 runs: 1 to 3 s each on 4 vCPUs, summing to 26 s.", "Its runs, timed or not, include those on the perfect crystal, and any on an element, but not those behind its hull of competing phases."]}}